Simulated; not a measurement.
{"formula": "YMg2Ir", "space_group": "Pnma", "property": "relaxed structure and formation energy", "method": {"name": "r²SCAN", "program": "our DFT code", "known_error": "On alloys and other crystals with few anions or none in our tests, it missed measured formation enthalpies by 0.05 eV per atom and volumes by 1.5% on average. Its competing phases and elements may have used any of our builds. Put on one zero, their energies agreed within 0.13 meV per atom in nine of ten, but about one magnetic run in fifty ended in another state."}, "notes": ["A learned potential took the relaxation's first steps, and DFT finished it. No distortion of lower symmetry was looked for, except any that an order of spins or orbitals brings, so the crystal may be unstable against one.", "The values with spin–orbit coupling rest on a further run, with no atom moved. All the others leave it out. In our tests on six compounds, our DFT code and VASP differed by 0.01 eV per atom on average in the coupling's effect on the formation energy.", "The hull is built from a list of measured and predicted phases of these elements, in the same method. Most of those were relaxed by a learned potential and then loosely by DFT, which in a few left the potential's cell as it was.", "In our tests the cohesive energies of 22 transition metals missed by 0.4 eV per atom on average, and a compound carries its elements' errors in proportion.", "The states at the Fermi level are averaged over about 0.1 eV.", "A label such as Y1 counts that element's sites, in the structure's order.", "The formation energy is relative to hcp Y (ferromagnetic in r²SCAN, unlike the real metal; the moments lower that metal by about 40 meV per Y atom), hcp Mg and fcc Ir.", "Our list of phases has no other structure of this formula, so none was compared."], "structure": {"cell": {"a": 15.39, "b": 8.278, "c": 5.356}, "sites": [["Y", "4c", 0.1073, 0.25, 0.2464], ["Y", "4c", 0.3621, 0.25, 0.5543], ["Mg", "8d", 0.0421, 0.0582, 0.7302], ["Mg", "8d", 0.2111, 0.5581, 0.5441], ["Ir", "4c", 0.1888, 0.25, 0.7412], ["Ir", "4c", 0.4346, 0.25, 0.0536]], "relaxed_in": "r²SCAN", "before_relaxation": {"source": "a calculated one from the Alexandria database", "space_group": "Pnma", "cell": {"a": 15.373, "b": 8.37, "c": 5.383}, "sites": [["Y", "4c", 0.1065, 0.25, 0.245], ["Y", "4c", 0.3627, 0.25, 0.5471], ["Mg", "8d", 0.0417, 0.0564, 0.7319], ["Mg", "8d", 0.2115, 0.5567, 0.5358], ["Ir", "4c", 0.1883, 0.25, 0.7355], ["Ir", "4c", 0.434, 0.25, 0.0484]]}}, "values": {"formation_energy_eV_per_atom": -0.516, "energy_above_hull_meV_per_atom": 20, "cohesive_energy_eV_per_atom": 4.18, "band_gap_eV": 0.0, "states_at_fermi_level_per_eV_per_atom": 0.61, "unenhanced_sommerfeld_coefficient_mJ_per_K2_per_mol_of_atoms": 1.43, "density_g_per_cm3": 6.42, "volume_Å3_per_atom": 21.32, "magnetic_order": "none", "formation_energy_with_spin_orbit_eV_per_atom": -0.503, "band_gap_with_spin_orbit_eV": 0.0, "states_at_fermi_level_with_spin_orbit_per_eV_per_atom": 0.58, "dimensions_of_bonding": 3, "is_polar": false, "nearest_neighbours_Å": {"Mg–Ir": 2.74, "Y–Ir": 2.85}, "neighbours": {"Y1": "3 Ir (1 at 2.87, 1 at 2.93 and 1 at 2.98 Å) and 10 Mg at 3.20 to 3.44 Å", "Y2": "3 Ir (1 at 2.85 and 2 at 2.90 Å) and 10 Mg at 3.27 to 3.45 Å", "Mg1": "3 Ir (1 at 2.74, 1 at 2.75 and 1 at 2.76 Å), 4 Mg (2 at 2.95, 1 at 3.18 and 1 at 3.31 Å) and 5 Y at 3.20 to 3.44 Å", "Mg2": "3 Ir (1 at 2.74, 1 at 2.75 and 1 at 2.78 Å), 4 Mg (1 at 2.95, 2 at 3.09 and 1 at 3.18 Å) and 5 Y at 3.27 to 3.45 Å [distorted anticuboctahedron]", "Ir1": "6 Mg (2 at 2.74, 2 at 2.76 and 2 at 2.78 Å) and 3 Y (1 at 2.85, 1 at 2.93 and 1 at 2.98 Å)", "Ir2": "6 Mg (2 at 2.74 and 4 at 2.75 Å) and 3 Y (1 at 2.87 and 2 at 2.90 Å)"}, "lowest_mixture_of_other_formulas": [{"formula": "YMgIr", "space_group": "Pnma", "share_of_atoms": 0.665, "formation_energy_eV_per_atom": -0.714, "structure_is_from": "OQMD"}, {"formula": "Mg29Ir4", "space_group": "F-43m", "share_of_atoms": 0.194, "formation_energy_eV_per_atom": -0.203, "structure_is_from": "the Materials Project"}, {"formula": "Y6Mg23Ir", "space_group": "Fm-3m", "share_of_atoms": 0.141, "formation_energy_eV_per_atom": -0.154, "structure_is_by_analogy": true}], "energy_above_that_mixture_meV_per_atom": 20}, "notes_on_the_results": {"notes": ["No lower state came from starting with parallel or opposed spins."]}, "run_times": {"relaxation_and_ground_state": ["The learned potential PET-MAD, first guess at the structure, which DFT may not use (32 atoms): 10 s on 4 vCPUs (Intel Xeon).", "Our DFT code, r²SCAN single point (32 atoms, 12 k-points, spin-polarised): 1.9 min on 4 vCPUs (Intel Xeon).", "Our DFT code, r²SCAN single point, 13 runs: from 14 s (32 atoms, 64 k-points, light settings) to 2.2 min (64 atoms, 32 k-points, spin-polarised, light settings) on 16 vCPUs (Intel Xeon), summing to 12 min.", "Our DFT code, r²SCAN relaxation (32 atoms, 60 k-points, 6 steps): 54 s on 16 vCPUs (Intel Xeon).", "Our DFT code, r²SCAN single point with band energies (32 atoms, 72 k-points, bands at 90 k-points): 24 s on 16 vCPUs (AMD EPYC).", "Our DFT code, r²SCAN single point with density of states (32 atoms, 30 k-points, 240-point k-mesh for the density of states): 27 s on 16 vCPUs (Intel Xeon).", "Our DFT code, r²SCAN+SOC single point with density of states (32 atoms, 30 k-points, 240-point k-mesh for the density of states): 2.1 min on 16 vCPUs (Intel Xeon).", "Together these used 4.3 vCPU-hours."]}}